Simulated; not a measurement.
{"formula": "KH", "space_group": "Fm-3m", "property": "relaxed structure and ground state", "method": {"name": "LDA", "program": "dft", "in_general": "The crystal is relaxed with density functional theory in a plane-wave PAW code, using LDA, the local density approximation, with spin. DFT starts from a learned potential's guess (PET-MAD or PET-OMat) where that lies near the starting structure, and from the starting structure too where the guess goes far. A few collinear magnetic orders are tried wherever a moment survives, and the relaxation keeps the starting symmetry unless such an order lowers it. All this is at 0 K, for perfectly ordered crystals, without zero-point energy, spin–orbit coupling, a Hubbard U or long-range dispersion forces.", "caveats": ["Its PAW files were made for PBE, and in tests two programs' LDA formation energies typically differed by 0.01 eV per atom, and by 0.02 in oxides."]}, "structure": {"cell": {"a": 5.47}, "sites": [["K", "4a", 0, 0, 0], ["H", "4b", 0.5, 0.5, 0.5]], "relaxed_in": "LDA", "starting_structure": "a measured one from the Crystallography Open Database", "before_relaxation": {"space_group": "Fm-3m", "cell": {"a": 5.7}, "sites": [["K", "4a", 0, 0, 0], ["H", "4b", 0.5, 0.5, 0.5]]}}, "values": {"volume_Å3_per_atom": 20.45, "density_g_per_cm3": 1.63, "formation_energy_eV_per_atom": -0.316, "band_gap_eV": 3.04, "least_direct_gap_eV": 3.04, "magnetic_order": "none"}, "measured": ["Measured at an unlisted temperature: a = 5.700 Å (Wyckoff, Crystal Structures, volume 1, 1963; COD 9008653). The relaxed volume is 11.6% smaller."], "notes_on_the_results": {"notes": ["Relaxed KH: space group Fm-3m, 2 atoms in the primitive cell, 20.45 Å³ per atom, 1.63 g/cm³", "Neighbours: K has 6 H at 2.73 Å [KH₆ octahedron]. H has 6 K at 2.73 Å. The shortest K–K distance is 3.87 Å.", "Formation energy: −0.316 eV per atom, from bcc K (space group Im-3m) and H₂ molecules.", "Magnetism: no moments survive from a start with parallel spins.", "Band gap (LDA): 3.04 eV, direct, at L."]}, "run_times": {"this_calculation": ["LDA single point, 2 runs (2 atoms): 2 s (1,024 k-points) and 3 s (6×6×6 k-mesh, spin-polarised) on 4 vCPUs (AMD EPYC).", "LDA relaxation (2 atoms, 6×6×6 k-mesh, 4 steps): 3 s on 4 vCPUs (AMD EPYC).", "LDA single point with band energies, 3 runs (2 atoms, 6×6×6 k-mesh): from 2 s (bands at 68 k-points) to 4 s (bands at 13 k-points) on 4 vCPUs, summing to 9 s.", "Together these used 68 vCPU-seconds."]}}